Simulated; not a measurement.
{"formula": "SrCeF6", "space_group": "Fm-3m", "property": "electric field gradients and quadrupole couplings", "method": {"name": "r²SCAN", "program": "dft", "known_error": "In our tests on 74 crystals, 83 quadrupole couplings of various elements lay typically 10% from the measured ones, and within 25% four times in five, though small ones can be far off."}, "notes": ["The gradients are for atoms at rest. Vzz is the tensor's principal value of largest size.", "Spin–orbit coupling is left out, which can move the gradients at and beside Ce. In our tests it moved some heavy elements' by next to nothing, and Bi's in Bi₂Se₃ by over half.", "The remaining notes are on the crystal's structure and ground state.", "The gap of a halide in r²SCAN is typically 25 to 35% too narrow, by our tests."], "caution": "The crystal's structure or ground state is in some doubt; see the notes after the results.", "values": {"sites": {"Sr": {"Vzz_1e21_V_per_m2": 0.0}, "Ce": {"Vzz_1e21_V_per_m2": 0.0}, "F": {"Vzz_1e21_V_per_m2": 3.55, "asymmetry": 0.0, "Vzz_axis": "along ⟨100⟩ (along its bonds to Ce and Sr)"}}}, "structure": {"cell": {"a": 9.167}, "sites": [["Sr", "4a", 0, 0, 0], ["Ce", "4b", 0.5, 0.5, 0.5], ["F", "24e", 0.2636, 0, 0]], "relaxed_in": "r²SCAN", "starting_structure": "a calculated one from the Alexandria database"}, "ground_state": {"method": "r²SCAN", "program": "dft", "energy_above_hull_meV_per_atom": 97, "magnetic_order": "none"}, "notes_on_the_results": {"notes": ["Among the atoms of F, Vzz lies along 3 different directions.", "By Löwdin's projections, F's p orbital along the axis of Vzz holds 1.80 electrons, and the two across it 1.88 each on average. These counts move charge from anions to cations, so they compare only between sites with like neighbours, and to about 0.03 electron. In our tests an imbalance of under 0.2 electron followed the gradient poorly.", "The remaining notes are on the crystal's structure and ground state.", "The crystal lies 97 meV per atom above another structure of this formula, one from our own calculations in space group P2_1/m."]}, "run_times": {"this_property": ["r²SCAN single point with electric field gradients (8 atoms, 6×6×6 k-mesh): 16 s on 4 vCPUs (Intel Xeon).", "r²SCAN single point (8 atoms, 6×6×6 k-mesh): 8 s on 4 vCPUs (Intel Xeon).", "Together these used 96 vCPU-seconds."]}}